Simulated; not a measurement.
{"formula": "TiIrGe", "space_group": "P-62c", "property": "plasma frequency and Fermi velocity", "method": {"name": "r²SCAN", "program": "The DFT code and BoltzTraP2 26.3.1", "known_error": "In our tests on 28 metals, its plasma frequencies missed the measured ones by 13% in the median and were mostly too high, most of all in the magnets Fe and FeSn, at 1.7 and 2.6 times the measured."}, "notes": ["BoltzTraP2 interpolated the bands from 84 irreducible k-points. The sums over the Fermi surface are at 300 K, without spin–orbit coupling. The plasma frequency is Drude's, unscreened. All electrons are taken to have one mean free path λ, which isn't calculated. Correlations that make electrons heavier are left out."], "values": {"plasma_frequency_eV": 1.59, "rms_fermi_velocity_1e5_m_per_s": 1.83, "resistivity_times_mean_free_path_1e-16_ohm_m2": 38.3, "lowest_plasma_frequency_eV": 1.33, "highest_plasma_frequency_eV": 2.03, "resistivity_times_mean_free_path_along_best_axis_1e-16_ohm_m2": 26.0, "resistivity_times_mean_free_path_along_worst_axis_1e-16_ohm_m2": 50.2}, "structure": {"cell": {"a": 6.859, "c": 6.826}, "sites": [["Ti", "6h", 0.0288, 0.4045, 0.25], ["Ir", "2b", 0, 0, 0.25], ["Ir", "4f", "1/3", "2/3", 0.54], ["Ge", "6g", 0.7228, 0, 0]], "relaxed_in": "r²SCAN", "starting_structure": "a calculated one from the Alexandria database"}, "ground_state": {"method": "r²SCAN", "program": "dft", "energy_above_hull_meV_per_atom": 0, "magnetic_order": "none"}, "notes_on_the_results": {"notes": ["The plasma frequency is 1.33 eV in the ab plane and 2.03 along c, with a root mean square of 1.59. On their own k-mesh, these sums have 0.45 states per eV and atom at the Fermi level.", "The resistivity times λ is 50.2 × 10⁻¹⁶ Ω m² in the ab plane and 26.0 along c, with a harmonic mean of 38.3."]}, "run_times": {"this_property": ["r²SCAN single point with band energies, 3 runs (18 atoms, 6×6×6 k-mesh): from 21 s (bands at 32 k-points) to 2.1 min (bands at 320 k-points) on 16 vCPUs (Intel Xeon), summing to 3.0 min.", "BoltzTraP2, band interpolation and Boltzmann transport, 2 runs (18 atoms, 8 bands): 3 s (32 irreducible k-points) and 3 s (84 irreducible k-points) on 4 vCPUs (Intel Xeon).", "Together these used 48 vCPU-minutes."]}}